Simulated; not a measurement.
{"formula": "BaGa2O4", "space_group": "P6_3", "property": "effective masses", "method": {"name": "r²SCAN without spin–orbit coupling or phonons, as the bare bands' conductivity masses, averaged over each edge's carriers at 300 K", "program": "The DFT code and BoltzTraP2 26.3.1", "known_error": "We have no test on bands as narrow as its holes', whose masses depend strongly on the functional, and whose real carriers often hop as small polarons, while in our tests the electrons' masses of 12 semiconductors were 8% off HSE06's."}, "notes": ["A carrier's mass is the harmonic mean over directions.", "The distance to the next band is the least at one k-point, among the states within 0.1 eV of the edge.", "Values are capped at 50 mₑ. A heavier mass is only rough, and the interpolation's noise can make it far too light.", "The remaining notes are on the crystal's structure and ground state.", "The gap in r²SCAN is typically 20 to 30% too narrow, by our tests."], "structure": {"cell": {"a": 10.719, "c": 8.836}, "sites": [["Ba", "2a", 0, 0, 0], ["Ba", "6c", 0.018, 0.5078, 0.4805], ["Ga", "2b", "1/3", "2/3", 0.283], ["Ga", "2b", "1/3", "2/3", 0.7056], ["Ga", "6c", 0.1493, 0.8258, 0.7879], ["Ga", "6c", 0.152, 0.8228, 0.1726], ["O", "2b", "1/3", "2/3", 0.4947], ["O", "6c", 0.0014, 0.6851, 0.6728], ["O", "6c", 0.0072, 0.8327, 0.271], ["O", "6c", 0.0763, 0.7721, 0.9804], ["O", "6c", 0.1696, 0.6672, 0.2295], ["O", "6c", 0.1746, 0.4955, 0.7631]], "relaxed_in": "r²SCAN", "starting_structure": "a calculated one from the Materials Project"}, "values": {"electron_mass_mₑ": 0.39, "electron_masses_by_direction_mₑ": {"in the ab plane": 0.38, "along c": 0.42}, "electron_density_of_states_mass_mₑ": 0.39, "effective_density_of_conduction_states_at_300_K_per_cm3": 6.1e+18, "conduction_bottom_at": "Γ", "distance_to_the_next_conduction_band_eV": 1.79, "hole_mass_mₑ": 5.9, "hole_masses_by_direction_mₑ": {"in the ab plane": "over 50", "along c": 2.1}, "hole_density_of_states_mass_mₑ": 6.7, "effective_density_of_valence_states_at_300_K_per_cm3": 4.3e+20, "valence_top_at": "Γ", "distance_to_the_next_valence_band_eV": 0.0}, "ground_state": {"method": "r²SCAN", "program": "dft", "energy_above_hull_meV_per_atom": 6, "magnetic_order": "none"}, "notes_on_the_results": {"notes": ["Holes, whose edge lies at Γ: 100 mₑ in the ab plane and 2.06 along c, with a harmonic mean of 5.95. Their density-of-states mass, with all bands and valleys, is 6.69 mₑ. At the edge's own wavevector, the next band lies 0.17 eV lower. Among the states within 0.1 eV of the edge, that vertical distance falls to zero.", "The remaining notes are on the crystal's structure and ground state.", "The crystal lies 6 meV per atom above another structure of this formula, one built by analogy with a form of BaFe₂O₄, in space group Cmc2_1."]}, "run_times": {"this_property": ["r²SCAN single point with band energies, 7 runs (56 atoms, 3×3×3 k-mesh): from 16 s (bands at 1 k-point) to 7.5 min (bands at 320 k-points) on 16 vCPUs (AMD EPYC), summing to 18 min.", "BoltzTraP2, band interpolation and Boltzmann transport (56 atoms, 21 bands, 116 irreducible k-points): 13 s on 4 vCPUs (AMD EPYC).", "Together these used 4.8 vCPU-hours."]}}